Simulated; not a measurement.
{"formula": "Y3Au2In", "space_group": "P4/mmm", "property": "orbital make-up of the electronic states", "method": {"name": "r²SCAN, with Löwdin's projections of the states", "program": "our DFT code", "known_error": "In our tests on 61 crystals, our DFT code and VASP agreed within 0.05 eV on a centre and 1 point on a share nine times in ten, but another choice of orbitals often changes a share by 10 to 60% of itself, and typically moves a centre by 0.1 eV, or by 0.3 for an early metal's d and 0.7 for a metal's p."}, "notes": ["Our DFT code projects the states on free atoms' orbitals, made orthogonal by Löwdin's method, and our own script averages over energy, so counts and shares are approximate.", "A shell's centre is the mean energy of the middle 80% of its filled states, over all its element's atoms, and its marks are the means around their 10% and 90% points. Its count includes its share of the bonds, so a formally empty shell has one too.", "Energies are from the Fermi level, and states are counted down to −12 eV, or −17 for Y 4d, In 5s and In 5p. A shell may have gaps between its marks, so its centre is a mean and needn't be a level. Weight in a distant band can pull a mark far out, and the centre too.", "Densities of states are of both spins, and are converged to about 5%, except beside narrow peaks and in dips. Those at the Fermi level are averaged over about 0.1 eV, so beside a steep edge they take in its tail.", "The rest of the states lies in shells that aren't named, such as most elements' outer s, or in no orbital, as between the atoms. Most metals' empty p shells aren't projected on, so their neighbours' counts and shares take in part of that weight.", "The d shell of Y is wide enough to take in part of the neighbours' states, so its weight in the filled states and at the Fermi level can be too high.", "These states are calculated without spin–orbit coupling, which would split Au 5d and In 5p."], "structure": {"cell": {"a": 3.608, "c": 11.165}, "sites": [["Y", "1a", 0, 0, 0], ["Y", "2g", 0, 0, 0.3176], ["Au", "2h", 0.5, 0.5, 0.1634], ["In", "1d", 0.5, 0.5, 0.5]], "relaxed_in": "r²SCAN", "starting_structure": "a calculated one from the Alexandria database"}, "values": {"filled_shells": {"Y 4d": {"electrons_per_atom": 2.1, "centre_eV": -2.48, "lower_mark_eV": -5.6, "upper_mark_eV": -0.3}, "Au 5d": {"electrons_per_atom": 9.6, "centre_eV": -5.06, "lower_mark_eV": -5.6, "upper_mark_eV": -4.2}, "In 5s": {"electrons_per_atom": 1.2, "centre_eV": -5.84, "lower_mark_eV": -7.5, "upper_mark_eV": -3.2}, "In 5p": {"electrons_per_atom": 2.4, "centre_eV": -2.14, "lower_mark_eV": -5.5, "upper_mark_eV": -0.6}}, "states_at_the_fermi_level_per_eV_per_atom": 0.6, "mean_states_per_eV_per_atom_in_ranges_from_the_fermi_level": {"−1.5 to 0 eV": 0.57, "−0.3 to 0 eV": 0.52, "0 to 0.3 eV": 0.59, "0 to 1.5 eV": 0.9}, "shares_at_the_fermi_level_percent": {"Y 4d": 68, "In 5p": 8, "Au 5d": 5, "In 5s": 1, "the rest": 18}, "states_at_the_fermi_level_per_eV_per_atom_of_its_element": {"Y 4d": 0.82, "Au 5d": 0.085, "In 5s": 0.041, "In 5p": 0.3}}, "ground_state": {"method": "r²SCAN", "program": "our DFT code", "energy_above_hull_meV_per_atom": 33, "magnetic_order": "none"}, "notes_on_the_results": {"notes": ["Within 1.5 eV of the Fermi level the density of states, per eV and atom and averaged over about 0.1 eV, is highest (1.43) at +1.45 eV. Within 1.5 eV of the Fermi level it is lowest (0.46) at −0.40 eV."]}, "run_times": {"this_property": ["Our DFT code, r²SCAN single point with density of states (6 atoms, 400 k-points, 1,944-point k-mesh for the density of states): 51 s on 4 vCPUs (AMD EPYC)."]}}